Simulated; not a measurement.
{"formula": "KCu3S2", "space_group": "C2/m", "property": "relaxed structure and ground state", "method": {"name": "r²SCAN0", "program": "dft", "in_general": "The crystal is relaxed with density functional theory in a plane-wave PAW code, using r²SCAN0, a hybrid of r²SCAN with a quarter of exact exchange, with spin. DFT starts from a learned potential's guess (PET-MAD or PET-OMat) where that lies near the starting structure, and from the starting structure too where the guess goes far. A few collinear magnetic orders are tried wherever a moment survives, and the relaxation keeps the starting symmetry unless such an order lowers it. All this is at 0 K, for perfectly ordered crystals, without zero-point energy, spin–orbit coupling, a Hubbard U or long-range dispersion forces. Here r²SCAN relaxes each crystal first and searches its magnetic orders. r²SCAN0 then relaxes it again on a coarser k-mesh, and its energy is corrected to the usual mesh by the change that r²SCAN shows between the two. In HSE06, where we tested it, that leaves an error of about 2 meV per atom in an insulator, and up to 20 in a metal. Where both functionals give a crystal no moments and a gap of over 0.15 eV, and r²SCAN shows that the coarser mesh displaces its structure, that is corrected in the same way."}, "structure": {"cell": {"a": 14.735, "b": 3.915, "c": 8.179, "beta": 113.45}, "sites": [["K", "4i", 0.1332, 0, 0.043], ["Cu", "4i", 0.0637, 0, 0.4057], ["Cu", "4i", 0.3121, 0, 0.5771], ["Cu", "4i", 0.4017, 0, 0.3557], ["S", "4i", 0.1951, 0, 0.6859], ["S", "4i", 0.4796, 0, 0.7568]], "relaxed_in": "r²SCAN0", "starting_structure": "a measured one from the Crystallography Open Database", "before_relaxation": {"space_group": "C2/m", "cell": {"a": 14.773, "b": 3.946, "c": 8.182, "beta": 113.5}, "sites": [["K", "4i", 0.1346, 0, 0.0433], ["Cu", "4i", 0.0606, 0, 0.4021], ["Cu", "4i", 0.3116, 0, 0.5735], ["Cu", "4i", 0.4036, 0, 0.3564], ["S", "4i", 0.1953, 0, 0.6847], ["S", "4i", 0.4796, 0, 0.7605]]}}, "values": {"volume_Å3_per_atom": 18.03, "density_g_per_cm3": 4.51, "formation_energy_eV_per_atom": -0.702, "band_gap_eV": 2.46, "least_direct_gap_eV": 2.53, "magnetic_order": "none"}, "measured": ["Measured at an unlisted temperature: a = 14.773 Å, b = 3.946 Å, c = 8.182 Å and β = 113.50° (Zeitschrift für Naturforschung B 32, 11, 1977; COD 7221193). The relaxed volume is 1.0% smaller. In the measured cell, the relaxed fractional coordinates put every atom within 0.05 Å of its measured place."], "notes_on_the_results": {"notes": ["Relaxed KCu₃S₂: space group C2/m, 12 atoms in the primitive cell, 18.03 Å³ per atom, 4.51 g/cm³", "Neighbours: K has 7 S at 3.20 to 3.39 Å. Cu1 has 3 S (2 at 2.31 and 1 at 2.34 Å) and 7 Cu at 2.64 to 2.99 Å. Cu2 has 2 S at 2.23 and 2.32 Å (123° apart) and 5 Cu (3 at 2.63 and 2 at 2.64 Å) [2 more S at 2.88 Å]. Cu3 has 3 S (1 at 2.28 and 2 at 2.37 Å) and 6 Cu at 2.63 to 2.99 Å [1 more S at 3.01 Å]. S1 has 4 Cu (1 at 2.23, 1 at 2.34 and 2 at 2.37 Å) and 3 K (2 at 3.27 and 1 at 3.39 Å). S2 has 4 Cu (1 at 2.28, 2 at 2.31 and 1 at 2.32 Å) and 4 K (2 at 3.20 and 2 at 3.38 Å) [SCu₄K₄ square antiprism]. The shortest K–Cu distance is 3.48 Å and K–K 3.70 Å.", "Formation energy: −0.702 eV per atom, from bcc K (space group Im-3m), fcc Cu (space group Fm-3m) and orthorhombic S₈ (space group Fddd).", "Magnetism: no moments. No lower state with moments came from a search in r²SCAN, or from a start with high spins in r²SCAN0.", "r²SCAN had relaxed the crystal to 17.76 Å³ per atom.", "Band gap (r²SCAN0): 2.46 eV, indirect, from the zone-boundary point k = (1, 0, −0.5) to Γ. The least direct gap is 2.53 eV, at Γ. On this structure r²SCAN's gap is 0.75 eV, and its least direct gap is 0.82 eV. Here k is in the reciprocal axes of the conventional cell."]}, "run_times": {"this_calculation": ["r²SCAN single point, 4 runs (12 atoms): from 8 s (48 k-points) to 28 s (200 k-points) on 4 vCPUs (AMD EPYC), summing to 75 s.", "r²SCAN single point (12 atoms, 240 k-points): 7 s on 16 vCPUs (AMD EPYC).", "r²SCAN relaxation (12 atoms, 96 k-points, 5 steps): 6 s on 16 vCPUs (AMD EPYC).", "r²SCAN0 single point, 3 runs (12 atoms): from 19 s (48 k-points) to 46 s (48 k-points, spin-polarised) on 16 vCPUs (AMD EPYC), summing to 89 s.", "r²SCAN0 single point, 2 runs (12 atoms, 48 k-points): 74 s and 3.2 min (spin-polarised) on 16 vCPUs.", "PBEsol+U single point (12 atoms, 16 k-points, spin-polarised): 8 s on 4 vCPUs (AMD EPYC).", "r²SCAN0 relaxation (12 atoms, 48 k-points, 5 steps): 57 s on 16 vCPUs (AMD EPYC).", "r²SCAN single point with band energies (12 atoms, 108 k-points, bands at 180 k-points): 9 s on 16 vCPUs (AMD EPYC).", "r²SCAN single point with band energies (12 atoms, 108 k-points, bands at 20 k-points): 11 s on 4 vCPUs (AMD EPYC).", "r²SCAN0 single point with band energies (12 atoms, 80 k-points, bands at 1 k-point): 1.9 min on 16 vCPUs (Intel Xeon).", "Together these used 2.6 vCPU-hours."]}}